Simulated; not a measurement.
{"formula": "AgMnIO6", "space_group": "P312", "property": "electric field gradients and quadrupole couplings", "method": {"name": "r²SCAN", "program": "dft", "known_error": "In our tests on 74 crystals, none a known magnet or with a U, 83 quadrupole couplings lay typically 10% from the measured ones, but small ones can be far off, and in four salts with nearly degenerate d orbitals Fe's Mössbauer splittings were mostly 1.6 to 3 times too large."}, "notes": ["The gradients are for atoms at rest. Vzz is the tensor's principal value of largest size. A coupling is the size of eQVzz/h, for the isotope's tabulated quadrupole moment Q (Stone, IAEA, INDC(NDS)-0833, 2021).", "Spin–orbit coupling is left out, which can move the gradients at and beside I. In our tests it moved some heavy elements' by next to nothing, and Bi's in Bi₂Se₃ by over half.", "The gradients are those of the magnetic state, whose order, uneven filling of the orbitals or slight distortion can give a site a gradient or an asymmetry that the structure's symmetry forbids. Where it makes a site's atoms differ, the largest is given. An NQR line leaves out the hyperfine field of that order, which would split it.", "The remaining notes are on the crystal's structure and ground state.", "r²SCAN can choose the wrong magnetic order, or give one to a crystal that really has none."], "caution": "Some of these results are doubtful; see the notes after them.", "values": {"sites": {"Ag": {"Vzz_1e21_V_per_m2": -3.21, "asymmetry": 0.02}, "Mn": {"Vzz_1e21_V_per_m2": 1.35, "asymmetry": 0.04, "isotope": "55Mn", "quadrupole_coupling_size_MHz": 10.8, "highest_NQR_line_MHz": 3.23}, "I": {"Vzz_1e21_V_per_m2": 3.16, "asymmetry": 0.07, "Vzz_axis": "along c", "isotope": "127I", "quadrupole_coupling_size_MHz": 52.6, "highest_NQR_line_MHz": 15.8}, "O": {"Vzz_1e21_V_per_m2": 12.0, "asymmetry": 0.89, "isotope": "17O", "quadrupole_coupling_size_MHz": 7.43, "highest_NQR_line_MHz": 2.0}}}, "structure": {"cell": {"a": 5.036, "c": 5.172}, "sites": [["Ag", "1a", 0, 0, 0], ["Mn", "1d", "1/3", "2/3", 0.5], ["I", "1f", "2/3", "1/3", 0.5], ["O", "6l", 0.3751, 0.0012, 0.7036]], "relaxed_in": "r²SCAN", "starting_structure": "a calculated one, made by putting other elements into a structure from the Materials Project or the Crystallography Open Database and relaxing it with the learned potential PET-OMat"}, "ground_state": {"method": "r²SCAN", "program": "dft", "energy_above_hull_meV_per_atom": 8, "magnetic_order": "antiferromagnetic", "kind_of_order_is_decided_in_this_method": false}, "notes_on_the_results": {"notes": ["By Löwdin's projections, I's p orbital along the axis of Vzz holds 0.82 electrons, and the two across it 0.84 each on average. These counts move charge from anions to cations, so they compare only between sites with like neighbours, and to about 0.03 electron. In our tests an imbalance of under 0.2 electron followed the gradient poorly.", "Where the asymmetry is near 1, Vzz's sign and axis say little.", "The remaining notes are on the crystal's structure and ground state.", "The magnetic order is undecided, since the lowest states are too close to rank with confidence.", "The gap depends on the order: in r²SCAN and on the same k-points, another state, with a net moment of 3.0 μB per formula unit, has a gap that is 0.39 eV narrower.", "Without a U, the gap in r²SCAN of a compound with moments on an open d shell can be several times too narrow."]}, "run_times": {"this_property": ["r²SCAN single point with electric field gradients (18 atoms, 224 k-points, spin-polarised): 34 s on 16 vCPUs (Intel Xeon).", "r²SCAN single point (18 atoms, 224 k-points, spin-polarised): 29 s on 16 vCPUs (AMD EPYC).", "Together these used 17 vCPU-minutes."]}}